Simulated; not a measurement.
{"formula": "(NH4)3Fe(PO3F)2F2", "space_group": "P2_1/m", "property": "lattice thermal conductivity", "of": {"temperature_K": 300}, "method": {"name": "harmonic phonons by finite displacements in r²SCAN+U+rVV10", "program": "Our DFT code for the forces and phonopy 4.13 for the interpolation, with our own scripts for the force constants and sums", "known_error": "In our tests of r²SCAN, 11 of 136 crystals with a measured structure had an imaginary mode, and in 7 crystals whose lowest mode was at 20i to 73i cm⁻¹, VASP's lay within 9 cm⁻¹ of it."}, "notes": ["Its magnetic state has less symmetry than its space group, as has any distortion that comes with it, which can split modes, and where it makes two kinds of one named point, the softer is listed.", "The remaining notes are on the crystal's structure and ground state.", "In our tests on oxides, the gap in r²SCAN with a U missed measured ones by 0.5 eV on average, and was about as often too wide as too narrow.", "r²SCAN+U+rVV10 can choose the wrong magnetic order, or give one to a crystal that really has none."], "caution": "Some of these results are doubtful; see the notes after them.", "structure": {"cell": {"a": 7.945, "b": 5.239, "c": 12.054, "beta": 104.55}, "sites": [["N", "2e", 0.1409, 0.25, 0.4289], ["N", "2e", 0.3746, 0.25, 0.0767], ["N", "2e", 0.7685, 0.25, 0.7568], ["H", "2e", 0.2307, 0.25, 0.3788], ["H", "2e", 0.2656, 0.25, 0.1093], ["H", "2e", 0.3358, 0.25, 0.9889], ["H", "2e", 0.6542, 0.25, 0.7832], ["H", "2e", 0.7402, 0.25, 0.6699], ["H", "2e", 1.0169, 0.25, 0.3791], ["H", "4f", 0.1619, 0.0947, 0.4823], ["H", "4f", 0.1612, 0.5876, 0.214], ["H", "4f", 0.446, 0.0887, 0.1058], ["Fe", "2e", 0.2452, 0.25, 0.7399], ["P", "2e", 0.5968, 0.25, 0.3773], ["P", "2e", 0.8835, 0.25, 0.1232], ["O", "2e", 0.0775, 0.25, 0.1693], ["O", "2e", 0.4092, 0.25, 0.3165], ["O", "4f", 0.2069, 0.5095, 0.8532], ["O", "4f", 0.2996, 0.5123, 0.6342], ["F", "2e", 0.0144, 0.25, 0.6458], ["F", "2e", 0.4864, 0.25, 0.8395], ["F", "2e", 0.6051, 0.25, 0.5114], ["F", "2e", 0.8491, 0.25, -0.0122]], "relaxed_in": "r²SCAN+U+rVV10 (U = 2.5 eV on Fe)", "starting_structure": "a calculated one from the Materials Cloud three-dimensional crystals database, as copied in the data set Massive Atomic Diversity"}, "values": {"conductivity_W_per_m_K": null}, "ground_state": {"method": "r²SCAN+U+rVV10", "program": "our DFT code", "energy_above_hull_meV_per_atom": 0, "magnetic_order": "antiferromagnetic"}, "notes_on_the_results": {"notes": ["No conductivity was calculated, since the Boltzmann equation needs every phonon to be real.", "There are imaginary modes at 8 of the 8 wavevectors that were calculated. The lowest calculated mode is 290i cm⁻¹ at Γ. It has 98% of its kinetic energy on H. H moves furthest. So the crystal would distort at 0 K, unless zero-point motion prevents it. Heat can make such a structure stable, which harmonic phonons can't show.", "The remaining notes are on the crystal's structure and ground state.", "The crystal's relaxation moved far from the starting structure."]}, "run_times": {"this_property": ["Our DFT code, r²SCAN+U+rVV10 single point, 757 runs (spin-polarised): from 13 s (112 atoms, 16 k-points) to 5.8 min (224 atoms, 8 k-points) on 16 vCPUs, summing to 20 h.", "Our DFT code, PBEsol+U single point (112 atoms, 15 k-points, spin-polarised): 17 s on 16 vCPUs (Intel Xeon).", "Our DFT code, PBEsol+U relaxation, 2 runs (112 atoms, spin-polarised): 95 s (15 k-points, 11 steps) and 1.8 min (48 k-points, 2 steps) on 16 vCPUs (Intel Xeon).", "Our DFT code, PBEsol+U single point with band energies, 2 runs (112 atoms, 48 k-points, spin-polarised): 91 s (bands at 7 k-points) and 3.7 min (bands at 82 k-points) on 16 vCPUs (Intel Xeon).", "Our DFT code, PBEsol+U DFPT permittivity and Born charges with their ground state (112 atoms, 18 k-points, further k-points of its own for the field's response, spin-polarised): 1.9 min on 16 vCPUs (AMD EPYC).", "phonopy, phonon spectrum and thermal properties from given force constants (56 atoms): 38 s on 4 vCPUs (AMD EPYC).", "phonopy, phonon density of states from given force constants (56 atoms): 9 s on 4 vCPUs (AMD EPYC).", "Together these used 319 vCPU-hours."]}}